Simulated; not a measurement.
{"material": "amorphous GeS", "nominal_atomic_percent": {"Ge": 50.0, "S": 50.0}, "how_its_cells_were_made": "A learned potential (a NEP) cooled 6 melts of about 100 atoms (starting temperature 1200 K) at 0.7 K/ps, under 0.3 GPa, and another, PET-MAD, annealed them. VASP, in r²SCAN+rVV10 without spin, then relaxed each glass's atoms and volume at 0 K. The melts were cooled under a load, which was chosen to bring six trial glasses near their measured densities. So fast a quench leaves more disorder than a real glass has, and the composition may really crystallise or unmix.", "cell": "Number 6 of 6. One cell's values scatter about the glass's.", "atoms_in_the_cell": {"Ge": 50, "S": 50}, "structure": {"method": "A learned potential's quench, last relaxed in r²SCAN+rVV10 by our DFT code.", "cubic_cell_side_angstrom": 13.346, "positions_angstrom": {"Ge": [[1.94, 12.25, 4.02], [7.53, 4.81, 2.94], [5.85, 10.37, 11.37], [9.99, 9.91, 12.51], [5.09, 3.96, 3.7], [10.13, 7.06, 7.09], [2.21, 0.02, 12.18], [11.64, 7.57, 10.57], [10.07, 9.63, 1.94], [5.24, 0.43, 4.89], [9.46, 0.88, 9.51], [2.35, 4.73, 11.22], [11.57, 1.32, 0.1], [11.52, 4.05, 10.16], [3.41, 7.17, 8.54], [0.78, 1.81, 13.28], [12.07, 11.66, 1.86], [7.53, 0.37, 1.64], [4.78, 7.11, 1.48], [2.71, 9.49, 3.45], [8.14, 7.95, 2.71], [12.63, 4.03, 7.93], [11.53, 0.29, 8.22], [3.04, 7.43, 4.93], [10.26, 6.0, 0.13], [12.71, 5.26, 3.88], [8.55, 11.9, 9.44], [1.34, 10.08, 10.96], [12.73, 0.87, 4.07], [9.59, 3.37, 3.26], [10.67, 11.74, 6.78], [0.07, 7.14, 2.4], [10.26, 10.19, 4.72], [0.1, 8.84, 5.98], [6.44, 6.35, 7.07], [5.97, 10.46, 1.63], [8.0, 3.87, 10.26], [11.27, 4.98, 6.0], [10.5, 2.14, 11.41], [5.75, 4.82, 10.41], [1.49, 0.06, 9.75], [3.65, 2.86, 5.9], [9.85, 1.31, 1.93], [5.42, 8.15, 9.87], [7.32, 11.44, 6.33], [1.23, 7.54, 0.06], [1.79, 1.85, 7.7], [1.86, 3.52, 1.5], [5.74, 3.2, 0.11], [4.58, 12.49, 12.71]], "S": [[5.87, 8.73, 3.1], [1.95, 11.2, 9.15], [0.87, 2.95, 11.33], [10.65, 13.02, 3.28], [8.79, 13.07, 6.26], [12.81, 1.83, 7.1], [4.06, 2.82, 1.79], [6.27, 9.13, 13.25], [10.07, 10.51, 8.66], [1.14, 3.73, 3.63], [0.15, 12.46, 5.44], [9.95, 3.17, 5.46], [11.36, 7.75, 1.39], [12.12, 7.26, 8.43], [11.28, 8.12, 5.25], [1.49, 4.12, 8.26], [2.38, 5.37, 0.19], [3.0, 8.66, 1.27], [0.64, 13.16, 2.21], [5.42, 11.59, 5.11], [6.55, 11.53, 8.44], [8.11, 6.45, 4.42], [9.63, 5.08, 9.35], [9.58, 7.75, 11.52], [7.89, 6.24, 1.12], [8.76, 3.33, 12.3], [8.08, 11.18, 11.53], [2.43, 8.21, 11.15], [0.37, 9.15, 3.52], [1.53, 11.3, 12.83], [5.61, 6.62, 11.63], [3.17, 1.05, 4.34], [1.17, 6.69, 5.95], [4.61, 7.93, 6.52], [12.51, 5.7, 11.51], [7.85, 11.56, 2.11], [12.41, 9.54, 11.31], [3.83, 5.93, 3.39], [11.37, 12.46, 13.16], [4.49, 3.18, 11.42], [6.74, 1.41, 3.49], [6.36, 0.79, 13.06], [7.64, 2.07, 9.02], [4.33, 11.92, 1.58], [7.3, 7.72, 8.7], [11.32, 4.36, 2.2], [8.2, 9.54, 5.6], [5.5, 1.67, 6.68], [4.74, 5.02, 8.43], [12.6, 13.24, 10.15]]}}, "density": {"method": "The volume that VASP's r²SCAN+rVV10 gave after the learned potential's quench.", "known_error": "It was about 4% under the measured density in 32 chalcogenide glasses and films.", "g_per_cm3": 3.66}, "thermal_conductivity": {"method": "Calculated by the harmonic theory of Allen and Feldman, in r²SCAN+rVV10 without spin, by our plane-wave PAW DFT code. That relaxed the cell's atoms again at its volume, to 0.003 eV/Å, and found its force constants by perturbation theory, at 300 eV and Γ. They were interpolated to 4×4×4 wavevectors. The long-ranged forces of the Born charges are left out in this cell, where the filled and empty levels at that k-point, which may be a defect's, lie within 0.5 eV, and the levels there are smeared by 0.05 eV. A mode's diffusivity sums its couplings to the others by the heat flux, and we gave that sum's delta function a Gaussian's standard deviation of 0.56 meV, which is four spacings of the lower half of the modes. The modes have Bose–Einstein statistics, and the structure is frozen at every temperature. Anharmonicity, the long free paths of sound waves, any electrons' heat and a film's interfaces are left out.", "known_error": "It usually reads low, and it failed its check on changes. For about 35 chalcogenide glasses and films at room temperature, it gave a median of about 0.75 of the measured value, and 0.6 to 1.15 for eight in ten. Most bulk selenides read about 0.7, as did Ge₂Sb₂Te₅, the best-measured film, while one laboratory's films and two Te-rich glasses mostly read high. It followed the changes among bulk Ge–Ga–Se glasses, but among like tellurides it did worse than assuming none. Other temperatures are unchecked, and many such glasses soften or crystallise below 600 K.", "at_300_k_w_per_m_k": 0.271, "along_x_y_and_z_at_300_k_w_per_m_k": [0.273, 0.271, 0.27], "by_temperature_w_per_m_k": {"100 K": 0.225, "150 K": 0.25, "200 K": 0.261, "250 K": 0.268, "300 K": 0.271, "400 K": 0.275, "500 K": 0.277, "600 K": 0.278}}, "run_times": ["r²SCAN+rVV10 relaxation, perturbation theory and Allen–Feldman sums in our DFT code (100 atoms): 523 s on 16 vCPUs (AMD EPYC)."]}